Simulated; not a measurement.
{"series": "O K edges: added H atoms in amorphous In–Ga–Zn oxide (In:Ga:Zn = 1:1:4)", "what_changes": "the site", "about": "These values are gathered from the members' own records, and the series may have further members that aren't given here. A pair of members is compared in the methods that have both. The methods disagree on it if two put it in opposite orders, each by more than any stated margin, and it's otherwise too close to tell if one is within that margin. Signs are counted likewise. A percentage is null where the mean size is within the margin. Agreement between methods doesn't show that they're right.", "quantities": [{"quantity": "the edge of a hydroxyl's O at charge +1, in eV", "methods_and_checks": ["Plane-wave PAW DFT in VASP 6.6.1, with the potentials In_d, Ga_d_GW, Zn, O and H, at 450 eV, in a periodic amorphous cell of about 72 metal atoms, made self-consistent at the one k-point (¼, ¼, ¼). Each run begins with a rough one in PBEsol, which in a charged cell gives a BRMIX warning, as it starts from neutral atoms. Every run is a single point at a structure that r²SCAN relaxed in our DFT code, in a cell that a learned potential had quenched. A defect's structure is a minimum from a search about one site. It needn't be the lowest there, nor its charge the stable one. The cell has one defect for about 100 O, and a uniform background cancels any charge. Its O are matched to the perfect film's by the least movement, which also names any vacant site, and a distance from the defect is from the nearest of that site and its H. The O K edge is the absorption of X-rays by one O's 1s electron, in the dipole approximation, as the mean of three polarisations. The cell is made self-consistent, without spin, with a whole 1s electron or half of one taken from that O and from the cell, in the meta-GGA r²SCAN or LAK. With that density held, the empty levels are found at four special k-points. A line's energy is its level, plus the cost in total energy of the whole hole in the same functional, plus one constant for each method, which puts crystalline ZnO's highest peak at 537.6 eV, the median of seven published spectra, which span 1.1 eV. Lines are Gaussians, 1 eV wide at half height, and there are no vibrations or excitations of a second electron. Everything is for 528 to 548 eV. The edge is where the cross-section first reaches 0.25 Mb, the mean energy is weighted by it, and a peak is a maximum that stands out by 3% of the highest. An initial-state shift is the depth of r²SCAN's 1s level with no hole, less the mean in the perfect cell. For that, the levels of the half of the atoms that lie furthest from the defect are aligned with the perfect cell's. The O is the hydroxyl's, or at a vacancy the one within 4 Å whose level the vacancy changes most, up or down. It's compared with the O at the same site of the perfect film. A film's spectrum would be the mean over all its O. The initial-state shifts aren't corrected for the charged defect's periodic images or background. In, Ga and Zn count as bonded to O within 2.65, 2.35 and 2.5 Å, and to H within 2.45, 2.2 and 2.25, and H to O within 1.3. At three sites in r²SCAN with a whole hole, a 3×3×3 mesh in place of the four k-points changed the cross-section by 1% on average, and moved the edge and peaks by at most 0.1 eV, though a faint peak can come or go. No larger cell was tried, and no second code has repeated a spectrum. Six measured peaks of crystalline β-Ga₂O₃, In₂O₃ and Mg(OH)₂ were compared with our nearest ones. On the scale that we had fixed beforehand, from the highest peaks of ZnO and MgO, r²SCAN's with a whole hole were 1.0 eV off on average, or 30% of the peaks' spacing, which misses our bar of 15%. That matched different peaks of MgO, so after seeing the spectra we set the scale here on ZnO alone. On it the miss is 0.5 eV (15%) with a whole hole in either functional, which is no fresh test. Half a hole does as well on the oxides, but gives no separate first peak in the hydroxide. The heights weren't checked, and we found no measured spectrum of a film like these or of a defect."], "members": [{"member": "cell 1, site 103, O 119 (InZn2)", "note": "Its form leaves a lasting rearrangement of the film.", "r²SCAN, whole hole": 533.15, "r²SCAN, half a hole": 532.97, "LAK, whole hole": 533.24}, {"member": "cell 1, site 131, O 97 (InZn2)", "r²SCAN, whole hole": 533.77, "r²SCAN, half a hole": 533.72, "LAK, whole hole": 533.81}, {"member": "cell 1, site 80, O 79 (GaZn)", "r²SCAN, whole hole": 533.34, "r²SCAN, half a hole": 533.84, "LAK, whole hole": 533.21}, {"member": "cell 1, site 83, O 111 (GaZn2)", "note": "Its form leaves a lasting rearrangement of the film.", "r²SCAN, whole hole": 534.0, "r²SCAN, half a hole": 534.04, "LAK, whole hole": 534.04}, {"member": "cell 2, site 110, O 116 (Zn3)", "note": "Its form leaves a lasting rearrangement of the film.", "r²SCAN, whole hole": 533.97, "r²SCAN, half a hole": 534.09, "LAK, whole hole": 533.96}, {"member": "cell 2, site 119, O 119 (In2Zn)", "note": "Its form leaves a lasting rearrangement of the film.", "r²SCAN, whole hole": 533.26, "r²SCAN, half a hole": 533.17, "LAK, whole hole": 533.33}, {"member": "cell 2, site 146, O 135 (InZn)", "r²SCAN, whole hole": 532.39, "r²SCAN, half a hole": 532.22, "LAK, whole hole": 532.48}, {"member": "cell 2, site 98, O 74 (GaZn2)", "note": "Its form leaves a lasting rearrangement of the film.", "r²SCAN, whole hole": 533.72, "r²SCAN, half a hole": 533.81, "LAK, whole hole": 533.76}, {"member": "cell 3, site 113, O 122 (InZn2)", "note": "Its form leaves a lasting rearrangement of the film.", "r²SCAN, whole hole": 533.8, "r²SCAN, half a hole": 533.82, "LAK, whole hole": 533.85}, {"member": "cell 3, site 128, O 101 (InZn)", "note": "Its form leaves a lasting rearrangement of the film.", "r²SCAN, whole hole": 532.86, "r²SCAN, half a hole": 532.8, "LAK, whole hole": 532.94}, {"member": "cell 3, site 145, O 154 (Zn3)", "r²SCAN, whole hole": 533.59, "r²SCAN, half a hole": 533.58, "LAK, whole hole": 533.62}, {"member": "cell 4, site 118, O 77 (InZn2)", "r²SCAN, whole hole": 533.92, "r²SCAN, half a hole": 533.92, "LAK, whole hole": 533.96}, {"member": "cell 4, site 125, O 95 (GaZn2)", "r²SCAN, whole hole": 534.19, "r²SCAN, half a hole": 534.3, "LAK, whole hole": 534.27}, {"member": "cell 4, site 130, O 84 (GaZn)", "r²SCAN, whole hole": 533.83, "r²SCAN, half a hole": 534.08, "LAK, whole hole": 533.77}, {"member": "cell 4, site 133, O 99 (Zn3)", "r²SCAN, whole hole": 533.55, "r²SCAN, half a hole": 533.56, "LAK, whole hole": 533.57}, {"member": "cell 5, site 107, O 141 (Zn3)", "r²SCAN, whole hole": 533.57, "r²SCAN, half a hole": 533.74, "LAK, whole hole": 533.53}, {"member": "cell 5, site 79, O 142 (InGaZn)", "r²SCAN, whole hole": 533.71, "r²SCAN, half a hole": 533.72, "LAK, whole hole": 533.79}, {"member": "cell 5, site 97, O 122 (Zn3)", "r²SCAN, whole hole": 533.54, "r²SCAN, half a hole": 533.68, "LAK, whole hole": 533.54}, {"member": "cell 6, site 102, O 114 (InGaZn)", "note": "Its form leaves a lasting rearrangement of the film.", "r²SCAN, whole hole": 534.03, "r²SCAN, half a hole": 534.07, "LAK, whole hole": 534.1}, {"member": "cell 6, site 108, O 152 (GaZn2)", "note": "Its form leaves a lasting rearrangement of the film.", "r²SCAN, whole hole": 533.91, "r²SCAN, half a hole": 533.99, "LAK, whole hole": 533.86}, {"member": "cell 6, site 118, O 144 (InZn2)", "note": "Its form leaves a lasting rearrangement of the film. Its form lies over another that a wider search found at its site.", "r²SCAN, whole hole": 533.35, "r²SCAN, half a hole": 533.29, "LAK, whole hole": 533.44}, {"member": "cell 6, site 118, from a later search, O 149 (InZn2)", "note": "Its form leaves a lasting rearrangement of the film.", "r²SCAN, whole hole": 533.24, "r²SCAN, half a hole": 533.07, "LAK, whole hole": 533.33}, {"member": "cell 6, site 94, O 94 (Ga2)", "note": "Its form leaves a lasting rearrangement of the film.", "r²SCAN, whole hole": 534.12, "r²SCAN, half a hole": 534.19, "LAK, whole hole": 534.22}], "agreement": {"margin": 0.1, "all methods": {"on_each_member's_sign": {"agree": 23, "disagree": 0}, "on_each_pair's_order": {"agree": 190, "disagree": 9, "too_close_to_tell": 54}}, "r²SCAN, half a hole against r²SCAN, whole hole": {"on_each_member's_sign": {"agree": 23, "disagree": 0}, "on_each_pair's_order": {"agree": 200, "disagree": 5, "too_close_to_tell": 48}, "mean_difference": 0.0374, "mean_absolute_difference_as_percent_of_the_mean_size": 0.0, "mean_absolute_difference_in_changes_between_members_as_percent_of_their_mean_size": 33.6}, "LAK, whole hole against r²SCAN, whole hole": {"on_each_member's_sign": {"agree": 23, "disagree": 0}, "on_each_pair's_order": {"agree": 211, "disagree": 0, "too_close_to_tell": 42}, "mean_difference": 0.0352, "mean_absolute_difference_as_percent_of_the_mean_size": 0.0, "mean_absolute_difference_in_changes_between_members_as_percent_of_their_mean_size": 13.6}}}, {"quantity": "the mean energy of a hydroxyl's O at charge +1, in eV", "methods_and_checks": ["Plane-wave PAW DFT in VASP 6.6.1, with the potentials In_d, Ga_d_GW, Zn, O and H, at 450 eV, in a periodic amorphous cell of about 72 metal atoms, made self-consistent at the one k-point (¼, ¼, ¼). Each run begins with a rough one in PBEsol, which in a charged cell gives a BRMIX warning, as it starts from neutral atoms. Every run is a single point at a structure that r²SCAN relaxed in our DFT code, in a cell that a learned potential had quenched. A defect's structure is a minimum from a search about one site. It needn't be the lowest there, nor its charge the stable one. The cell has one defect for about 100 O, and a uniform background cancels any charge. Its O are matched to the perfect film's by the least movement, which also names any vacant site, and a distance from the defect is from the nearest of that site and its H. The O K edge is the absorption of X-rays by one O's 1s electron, in the dipole approximation, as the mean of three polarisations. The cell is made self-consistent, without spin, with a whole 1s electron or half of one taken from that O and from the cell, in the meta-GGA r²SCAN or LAK. With that density held, the empty levels are found at four special k-points. A line's energy is its level, plus the cost in total energy of the whole hole in the same functional, plus one constant for each method, which puts crystalline ZnO's highest peak at 537.6 eV, the median of seven published spectra, which span 1.1 eV. Lines are Gaussians, 1 eV wide at half height, and there are no vibrations or excitations of a second electron. Everything is for 528 to 548 eV. The edge is where the cross-section first reaches 0.25 Mb, the mean energy is weighted by it, and a peak is a maximum that stands out by 3% of the highest. An initial-state shift is the depth of r²SCAN's 1s level with no hole, less the mean in the perfect cell. For that, the levels of the half of the atoms that lie furthest from the defect are aligned with the perfect cell's. The O is the hydroxyl's, or at a vacancy the one within 4 Å whose level the vacancy changes most, up or down. It's compared with the O at the same site of the perfect film. A film's spectrum would be the mean over all its O. The initial-state shifts aren't corrected for the charged defect's periodic images or background. In, Ga and Zn count as bonded to O within 2.65, 2.35 and 2.5 Å, and to H within 2.45, 2.2 and 2.25, and H to O within 1.3. At three sites in r²SCAN with a whole hole, a 3×3×3 mesh in place of the four k-points changed the cross-section by 1% on average, and moved the edge and peaks by at most 0.1 eV, though a faint peak can come or go. No larger cell was tried, and no second code has repeated a spectrum. Six measured peaks of crystalline β-Ga₂O₃, In₂O₃ and Mg(OH)₂ were compared with our nearest ones. On the scale that we had fixed beforehand, from the highest peaks of ZnO and MgO, r²SCAN's with a whole hole were 1.0 eV off on average, or 30% of the peaks' spacing, which misses our bar of 15%. That matched different peaks of MgO, so after seeing the spectra we set the scale here on ZnO alone. On it the miss is 0.5 eV (15%) with a whole hole in either functional, which is no fresh test. Half a hole does as well on the oxides, but gives no separate first peak in the hydroxide. The heights weren't checked, and we found no measured spectrum of a film like these or of a defect."], "members": [{"member": "cell 1, site 103, O 119 (InZn2)", "note": "Its form leaves a lasting rearrangement of the film.", "r²SCAN, whole hole": 539.67, "r²SCAN, half a hole": 540.29, "LAK, whole hole": 539.68}, {"member": "cell 1, site 131, O 97 (InZn2)", "r²SCAN, whole hole": 539.49, "r²SCAN, half a hole": 540.08, "LAK, whole hole": 539.45}, {"member": "cell 1, site 80, O 79 (GaZn)", "r²SCAN, whole hole": 539.6, "r²SCAN, half a hole": 540.35, "LAK, whole hole": 539.57}, {"member": "cell 1, site 83, O 111 (GaZn2)", "note": "Its form leaves a lasting rearrangement of the film.", "r²SCAN, whole hole": 539.72, "r²SCAN, half a hole": 540.49, "LAK, whole hole": 539.72}, {"member": "cell 2, site 110, O 116 (Zn3)", "note": "Its form leaves a lasting rearrangement of the film.", "r²SCAN, whole hole": 539.42, "r²SCAN, half a hole": 540.17, "LAK, whole hole": 539.4}, {"member": "cell 2, site 119, O 119 (In2Zn)", "note": "Its form leaves a lasting rearrangement of the film.", "r²SCAN, whole hole": 539.27, "r²SCAN, half a hole": 539.91, "LAK, whole hole": 539.25}, {"member": "cell 2, site 146, O 135 (InZn)", "r²SCAN, whole hole": 539.37, "r²SCAN, half a hole": 539.82, "LAK, whole hole": 539.38}, {"member": "cell 2, site 98, O 74 (GaZn2)", "note": "Its form leaves a lasting rearrangement of the film.", "r²SCAN, whole hole": 539.84, "r²SCAN, half a hole": 540.59, "LAK, whole hole": 539.86}, {"member": "cell 3, site 113, O 122 (InZn2)", "note": "Its form leaves a lasting rearrangement of the film.", "r²SCAN, whole hole": 539.59, "r²SCAN, half a hole": 540.27, "LAK, whole hole": 539.59}, {"member": "cell 3, site 128, O 101 (InZn)", "note": "Its form leaves a lasting rearrangement of the film.", "r²SCAN, whole hole": 539.42, "r²SCAN, half a hole": 540.06, "LAK, whole hole": 539.42}, {"member": "cell 3, site 145, O 154 (Zn3)", "r²SCAN, whole hole": 539.23, "r²SCAN, half a hole": 539.94, "LAK, whole hole": 539.2}, {"member": "cell 4, site 118, O 77 (InZn2)", "r²SCAN, whole hole": 539.28, "r²SCAN, half a hole": 539.96, "LAK, whole hole": 539.26}, {"member": "cell 4, site 125, O 95 (GaZn2)", "r²SCAN, whole hole": 539.35, "r²SCAN, half a hole": 540.1, "LAK, whole hole": 539.34}, {"member": "cell 4, site 130, O 84 (GaZn)", "r²SCAN, whole hole": 539.29, "r²SCAN, half a hole": 540.06, "LAK, whole hole": 539.27}, {"member": "cell 4, site 133, O 99 (Zn3)", "r²SCAN, whole hole": 539.68, "r²SCAN, half a hole": 540.38, "LAK, whole hole": 539.69}, {"member": "cell 5, site 107, O 141 (Zn3)", "r²SCAN, whole hole": 539.11, "r²SCAN, half a hole": 539.8, "LAK, whole hole": 539.06}, {"member": "cell 5, site 79, O 142 (InGaZn)", "r²SCAN, whole hole": 539.42, "r²SCAN, half a hole": 540.13, "LAK, whole hole": 539.42}, {"member": "cell 5, site 97, O 122 (Zn3)", "r²SCAN, whole hole": 539.65, "r²SCAN, half a hole": 540.39, "LAK, whole hole": 539.64}, {"member": "cell 6, site 102, O 114 (InGaZn)", "note": "Its form leaves a lasting rearrangement of the film.", "r²SCAN, whole hole": 539.62, "r²SCAN, half a hole": 540.29, "LAK, whole hole": 539.63}, {"member": "cell 6, site 108, O 152 (GaZn2)", "note": "Its form leaves a lasting rearrangement of the film.", "r²SCAN, whole hole": 539.42, "r²SCAN, half a hole": 540.21, "LAK, whole hole": 539.4}, {"member": "cell 6, site 118, O 144 (InZn2)", "note": "Its form leaves a lasting rearrangement of the film. Its form lies over another that a wider search found at its site.", "r²SCAN, whole hole": 539.31, "r²SCAN, half a hole": 540.0, "LAK, whole hole": 539.33}, {"member": "cell 6, site 118, from a later search, O 149 (InZn2)", "note": "Its form leaves a lasting rearrangement of the film.", "r²SCAN, whole hole": 539.82, "r²SCAN, half a hole": 540.47, "LAK, whole hole": 539.86}, {"member": "cell 6, site 94, O 94 (Ga2)", "note": "Its form leaves a lasting rearrangement of the film.", "r²SCAN, whole hole": 539.88, "r²SCAN, half a hole": 540.62, "LAK, whole hole": 539.92}], "agreement": {"margin": 0.1, "all methods": {"on_each_member's_sign": {"agree": 23, "disagree": 0}, "on_each_pair's_order": {"agree": 172, "disagree": 3, "too_close_to_tell": 78}}, "r²SCAN, half a hole against r²SCAN, whole hole": {"on_each_member's_sign": {"agree": 23, "disagree": 0}, "on_each_pair's_order": {"agree": 176, "disagree": 1, "too_close_to_tell": 76}, "mean_difference": 0.693, "mean_absolute_difference_as_percent_of_the_mean_size": 0.1, "mean_absolute_difference_in_changes_between_members_as_percent_of_their_mean_size": 31.9}, "LAK, whole hole against r²SCAN, whole hole": {"on_each_member's_sign": {"agree": 23, "disagree": 0}, "on_each_pair's_order": {"agree": 187, "disagree": 0, "too_close_to_tell": 66}, "mean_difference": -0.00478, "mean_absolute_difference_as_percent_of_the_mean_size": 0.0, "mean_absolute_difference_in_changes_between_members_as_percent_of_their_mean_size": 10.8}}}, {"quantity": "the change from the perfect film in the edge of a hydroxyl's O at charge +1, in eV", "methods_and_checks": ["Plane-wave PAW DFT in VASP 6.6.1, with the potentials In_d, Ga_d_GW, Zn, O and H, at 450 eV, in a periodic amorphous cell of about 72 metal atoms, made self-consistent at the one k-point (¼, ¼, ¼). Each run begins with a rough one in PBEsol, which in a charged cell gives a BRMIX warning, as it starts from neutral atoms. Every run is a single point at a structure that r²SCAN relaxed in our DFT code, in a cell that a learned potential had quenched. A defect's structure is a minimum from a search about one site. It needn't be the lowest there, nor its charge the stable one. The cell has one defect for about 100 O, and a uniform background cancels any charge. Its O are matched to the perfect film's by the least movement, which also names any vacant site, and a distance from the defect is from the nearest of that site and its H. The O K edge is the absorption of X-rays by one O's 1s electron, in the dipole approximation, as the mean of three polarisations. The cell is made self-consistent, without spin, with a whole 1s electron or half of one taken from that O and from the cell, in the meta-GGA r²SCAN or LAK. With that density held, the empty levels are found at four special k-points. A line's energy is its level, plus the cost in total energy of the whole hole in the same functional, plus one constant for each method, which puts crystalline ZnO's highest peak at 537.6 eV, the median of seven published spectra, which span 1.1 eV. Lines are Gaussians, 1 eV wide at half height, and there are no vibrations or excitations of a second electron. Everything is for 528 to 548 eV. The edge is where the cross-section first reaches 0.25 Mb, the mean energy is weighted by it, and a peak is a maximum that stands out by 3% of the highest. An initial-state shift is the depth of r²SCAN's 1s level with no hole, less the mean in the perfect cell. For that, the levels of the half of the atoms that lie furthest from the defect are aligned with the perfect cell's. The O is the hydroxyl's, or at a vacancy the one within 4 Å whose level the vacancy changes most, up or down. It's compared with the O at the same site of the perfect film. A film's spectrum would be the mean over all its O. The initial-state shifts aren't corrected for the charged defect's periodic images or background. In, Ga and Zn count as bonded to O within 2.65, 2.35 and 2.5 Å, and to H within 2.45, 2.2 and 2.25, and H to O within 1.3. At three sites in r²SCAN with a whole hole, a 3×3×3 mesh in place of the four k-points changed the cross-section by 1% on average, and moved the edge and peaks by at most 0.1 eV, though a faint peak can come or go. No larger cell was tried, and no second code has repeated a spectrum. Six measured peaks of crystalline β-Ga₂O₃, In₂O₃ and Mg(OH)₂ were compared with our nearest ones. On the scale that we had fixed beforehand, from the highest peaks of ZnO and MgO, r²SCAN's with a whole hole were 1.0 eV off on average, or 30% of the peaks' spacing, which misses our bar of 15%. That matched different peaks of MgO, so after seeing the spectra we set the scale here on ZnO alone. On it the miss is 0.5 eV (15%) with a whole hole in either functional, which is no fresh test. Half a hole does as well on the oxides, but gives no separate first peak in the hydroxide. The heights weren't checked, and we found no measured spectrum of a film like these or of a defect."], "members": [{"member": "cell 1, site 103, O 119 (InZn2)", "note": "Its form leaves a lasting rearrangement of the film.", "r²SCAN, whole hole": 1.6, "r²SCAN, half a hole": 1.67, "LAK, whole hole": 1.75}, {"member": "cell 1, site 131, O 97 (InZn2)", "r²SCAN, whole hole": 1.89, "r²SCAN, half a hole": 2.03, "LAK, whole hole": 2.01}, {"member": "cell 1, site 80, O 79 (GaZn)", "r²SCAN, whole hole": 1.29, "r²SCAN, half a hole": 2.01, "LAK, whole hole": 1.25}, {"member": "cell 1, site 83, O 111 (GaZn2)", "note": "Its form leaves a lasting rearrangement of the film.", "r²SCAN, whole hole": 1.78, "r²SCAN, half a hole": 1.88, "LAK, whole hole": 1.9}, {"member": "cell 2, site 110, O 116 (Zn3)", "note": "Its form leaves a lasting rearrangement of the film.", "r²SCAN, whole hole": 1.86, "r²SCAN, half a hole": 2.13, "LAK, whole hole": 1.99}, {"member": "cell 2, site 119, O 119 (In2Zn)", "note": "Its form leaves a lasting rearrangement of the film.", "r²SCAN, whole hole": 1.79, "r²SCAN, half a hole": 1.89, "LAK, whole hole": 1.9}, {"member": "cell 2, site 146, O 135 (InZn)", "r²SCAN, whole hole": 1.24, "r²SCAN, half a hole": 1.35, "LAK, whole hole": 1.37}, {"member": "cell 2, site 98, O 74 (GaZn2)", "note": "Its form leaves a lasting rearrangement of the film.", "r²SCAN, whole hole": 1.56, "r²SCAN, half a hole": 1.84, "LAK, whole hole": 1.63}, {"member": "cell 3, site 113, O 122 (InZn2)", "note": "Its form leaves a lasting rearrangement of the film.", "r²SCAN, whole hole": 1.89, "r²SCAN, half a hole": 2.01, "LAK, whole hole": 2.0}, {"member": "cell 3, site 128, O 101 (InZn)", "note": "Its form leaves a lasting rearrangement of the film.", "r²SCAN, whole hole": 1.53, "r²SCAN, half a hole": 1.58, "LAK, whole hole": 1.64}, {"member": "cell 3, site 145, O 154 (Zn3)", "r²SCAN, whole hole": 1.97, "r²SCAN, half a hole": 2.14, "LAK, whole hole": 2.13}, {"member": "cell 4, site 118, O 77 (InZn2)", "r²SCAN, whole hole": 2.39, "r²SCAN, half a hole": 2.61, "LAK, whole hole": 2.5}, {"member": "cell 4, site 125, O 95 (GaZn2)", "r²SCAN, whole hole": 1.91, "r²SCAN, half a hole": 1.97, "LAK, whole hole": 2.02}, {"member": "cell 4, site 130, O 84 (GaZn)", "r²SCAN, whole hole": 2.11, "r²SCAN, half a hole": 2.32, "LAK, whole hole": 2.13}, {"member": "cell 4, site 133, O 99 (Zn3)", "r²SCAN, whole hole": 1.63, "r²SCAN, half a hole": 1.85, "LAK, whole hole": 1.74}, {"member": "cell 5, site 107, O 141 (Zn3)", "r²SCAN, whole hole": 1.62, "r²SCAN, half a hole": 1.89, "LAK, whole hole": 1.66}, {"member": "cell 5, site 79, O 142 (InGaZn)", "r²SCAN, whole hole": 1.55, "r²SCAN, half a hole": 1.66, "LAK, whole hole": 1.63}, {"member": "cell 5, site 97, O 122 (Zn3)", "r²SCAN, whole hole": 1.75, "r²SCAN, half a hole": 2.11, "LAK, whole hole": 1.91}, {"member": "cell 6, site 102, O 114 (InGaZn)", "note": "Its form leaves a lasting rearrangement of the film.", "r²SCAN, whole hole": 1.93, "r²SCAN, half a hole": 1.95, "LAK, whole hole": 2.02}, {"member": "cell 6, site 108, O 152 (GaZn2)", "note": "Its form leaves a lasting rearrangement of the film.", "r²SCAN, whole hole": 1.85, "r²SCAN, half a hole": 1.98, "LAK, whole hole": 1.98}, {"member": "cell 6, site 118, O 144 (InZn2)", "note": "Its form leaves a lasting rearrangement of the film. Its form lies over another that a wider search found at its site.", "r²SCAN, whole hole": 1.84, "r²SCAN, half a hole": 1.94, "LAK, whole hole": 1.96}, {"member": "cell 6, site 118, from a later search, O 149 (InZn2)", "note": "Its form leaves a lasting rearrangement of the film.", "r²SCAN, whole hole": 1.52, "r²SCAN, half a hole": 1.53, "LAK, whole hole": 1.68}, {"member": "cell 6, site 94, O 94 (Ga2)", "note": "Its form leaves a lasting rearrangement of the film.", "r²SCAN, whole hole": 1.67, "r²SCAN, half a hole": 1.77, "LAK, whole hole": 1.77}], "agreement": {"margin": 0.1, "all methods": {"on_each_member's_sign": {"agree": 23, "disagree": 0}, "on_each_pair's_order": {"agree": 144, "disagree": 15, "too_close_to_tell": 94}}, "r²SCAN, half a hole against r²SCAN, whole hole": {"on_each_member's_sign": {"agree": 23, "disagree": 0}, "on_each_pair's_order": {"agree": 148, "disagree": 12, "too_close_to_tell": 93}, "mean_difference": 0.171, "mean_absolute_difference_as_percent_of_the_mean_size": 9.8, "mean_absolute_difference_in_changes_between_members_as_percent_of_their_mean_size": 51.1}, "LAK, whole hole against r²SCAN, whole hole": {"on_each_member's_sign": {"agree": 23, "disagree": 0}, "on_each_pair's_order": {"agree": 183, "disagree": 0, "too_close_to_tell": 70}, "mean_difference": 0.104, "mean_absolute_difference_as_percent_of_the_mean_size": 6.2, "mean_absolute_difference_in_changes_between_members_as_percent_of_their_mean_size": 17.1}}}, {"quantity": "the change from the perfect film in the mean energy of a hydroxyl's O at charge +1, in eV", "methods_and_checks": ["Plane-wave PAW DFT in VASP 6.6.1, with the potentials In_d, Ga_d_GW, Zn, O and H, at 450 eV, in a periodic amorphous cell of about 72 metal atoms, made self-consistent at the one k-point (¼, ¼, ¼). Each run begins with a rough one in PBEsol, which in a charged cell gives a BRMIX warning, as it starts from neutral atoms. Every run is a single point at a structure that r²SCAN relaxed in our DFT code, in a cell that a learned potential had quenched. A defect's structure is a minimum from a search about one site. It needn't be the lowest there, nor its charge the stable one. The cell has one defect for about 100 O, and a uniform background cancels any charge. Its O are matched to the perfect film's by the least movement, which also names any vacant site, and a distance from the defect is from the nearest of that site and its H. The O K edge is the absorption of X-rays by one O's 1s electron, in the dipole approximation, as the mean of three polarisations. The cell is made self-consistent, without spin, with a whole 1s electron or half of one taken from that O and from the cell, in the meta-GGA r²SCAN or LAK. With that density held, the empty levels are found at four special k-points. A line's energy is its level, plus the cost in total energy of the whole hole in the same functional, plus one constant for each method, which puts crystalline ZnO's highest peak at 537.6 eV, the median of seven published spectra, which span 1.1 eV. Lines are Gaussians, 1 eV wide at half height, and there are no vibrations or excitations of a second electron. Everything is for 528 to 548 eV. The edge is where the cross-section first reaches 0.25 Mb, the mean energy is weighted by it, and a peak is a maximum that stands out by 3% of the highest. An initial-state shift is the depth of r²SCAN's 1s level with no hole, less the mean in the perfect cell. For that, the levels of the half of the atoms that lie furthest from the defect are aligned with the perfect cell's. The O is the hydroxyl's, or at a vacancy the one within 4 Å whose level the vacancy changes most, up or down. It's compared with the O at the same site of the perfect film. A film's spectrum would be the mean over all its O. The initial-state shifts aren't corrected for the charged defect's periodic images or background. In, Ga and Zn count as bonded to O within 2.65, 2.35 and 2.5 Å, and to H within 2.45, 2.2 and 2.25, and H to O within 1.3. At three sites in r²SCAN with a whole hole, a 3×3×3 mesh in place of the four k-points changed the cross-section by 1% on average, and moved the edge and peaks by at most 0.1 eV, though a faint peak can come or go. No larger cell was tried, and no second code has repeated a spectrum. Six measured peaks of crystalline β-Ga₂O₃, In₂O₃ and Mg(OH)₂ were compared with our nearest ones. On the scale that we had fixed beforehand, from the highest peaks of ZnO and MgO, r²SCAN's with a whole hole were 1.0 eV off on average, or 30% of the peaks' spacing, which misses our bar of 15%. That matched different peaks of MgO, so after seeing the spectra we set the scale here on ZnO alone. On it the miss is 0.5 eV (15%) with a whole hole in either functional, which is no fresh test. Half a hole does as well on the oxides, but gives no separate first peak in the hydroxide. The heights weren't checked, and we found no measured spectrum of a film like these or of a defect."], "members": [{"member": "cell 1, site 103, O 119 (InZn2)", "note": "Its form leaves a lasting rearrangement of the film.", "r²SCAN, whole hole": 1.45, "r²SCAN, half a hole": 1.86, "LAK, whole hole": 1.51}, {"member": "cell 1, site 131, O 97 (InZn2)", "r²SCAN, whole hole": 1.11, "r²SCAN, half a hole": 1.48, "LAK, whole hole": 1.15}, {"member": "cell 1, site 80, O 79 (GaZn)", "r²SCAN, whole hole": 0.76, "r²SCAN, half a hole": 1.2, "LAK, whole hole": 0.75}, {"member": "cell 1, site 83, O 111 (GaZn2)", "note": "Its form leaves a lasting rearrangement of the film.", "r²SCAN, whole hole": 1.07, "r²SCAN, half a hole": 1.5, "LAK, whole hole": 1.13}, {"member": "cell 2, site 110, O 116 (Zn3)", "note": "Its form leaves a lasting rearrangement of the film.", "r²SCAN, whole hole": 0.41, "r²SCAN, half a hole": 0.92, "LAK, whole hole": 0.46}, {"member": "cell 2, site 119, O 119 (In2Zn)", "note": "Its form leaves a lasting rearrangement of the film.", "r²SCAN, whole hole": 1.04, "r²SCAN, half a hole": 1.54, "LAK, whole hole": 1.05}, {"member": "cell 2, site 146, O 135 (InZn)", "r²SCAN, whole hole": 0.69, "r²SCAN, half a hole": 1.04, "LAK, whole hole": 0.74}, {"member": "cell 2, site 98, O 74 (GaZn2)", "note": "Its form leaves a lasting rearrangement of the film.", "r²SCAN, whole hole": 1.12, "r²SCAN, half a hole": 1.57, "LAK, whole hole": 1.16}, {"member": "cell 3, site 113, O 122 (InZn2)", "note": "Its form leaves a lasting rearrangement of the film.", "r²SCAN, whole hole": 0.98, "r²SCAN, half a hole": 1.38, "LAK, whole hole": 1.02}, {"member": "cell 3, site 128, O 101 (InZn)", "note": "Its form leaves a lasting rearrangement of the film.", "r²SCAN, whole hole": 1.16, "r²SCAN, half a hole": 1.62, "LAK, whole hole": 1.21}, {"member": "cell 3, site 145, O 154 (Zn3)", "r²SCAN, whole hole": 0.67, "r²SCAN, half a hole": 1.17, "LAK, whole hole": 0.72}, {"member": "cell 4, site 118, O 77 (InZn2)", "r²SCAN, whole hole": 0.83, "r²SCAN, half a hole": 1.29, "LAK, whole hole": 0.9}, {"member": "cell 4, site 125, O 95 (GaZn2)", "r²SCAN, whole hole": 0.79, "r²SCAN, half a hole": 1.2, "LAK, whole hole": 0.86}, {"member": "cell 4, site 130, O 84 (GaZn)", "r²SCAN, whole hole": 0.87, "r²SCAN, half a hole": 1.39, "LAK, whole hole": 0.9}, {"member": "cell 4, site 133, O 99 (Zn3)", "r²SCAN, whole hole": 1.17, "r²SCAN, half a hole": 1.65, "LAK, whole hole": 1.24}, {"member": "cell 5, site 107, O 141 (Zn3)", "r²SCAN, whole hole": 0.72, "r²SCAN, half a hole": 1.15, "LAK, whole hole": 0.75}, {"member": "cell 5, site 79, O 142 (InGaZn)", "r²SCAN, whole hole": 1.04, "r²SCAN, half a hole": 1.41, "LAK, whole hole": 1.05}, {"member": "cell 5, site 97, O 122 (Zn3)", "r²SCAN, whole hole": 0.7, "r²SCAN, half a hole": 1.13, "LAK, whole hole": 0.76}, {"member": "cell 6, site 102, O 114 (InGaZn)", "note": "Its form leaves a lasting rearrangement of the film.", "r²SCAN, whole hole": 0.88, "r²SCAN, half a hole": 1.24, "LAK, whole hole": 0.94}, {"member": "cell 6, site 108, O 152 (GaZn2)", "note": "Its form leaves a lasting rearrangement of the film.", "r²SCAN, whole hole": 0.69, "r²SCAN, half a hole": 1.08, "LAK, whole hole": 0.76}, {"member": "cell 6, site 118, O 144 (InZn2)", "note": "Its form leaves a lasting rearrangement of the film. Its form lies over another that a wider search found at its site.", "r²SCAN, whole hole": 0.75, "r²SCAN, half a hole": 1.2, "LAK, whole hole": 0.77}, {"member": "cell 6, site 118, from a later search, O 149 (InZn2)", "note": "Its form leaves a lasting rearrangement of the film.", "r²SCAN, whole hole": 1.1, "r²SCAN, half a hole": 1.65, "LAK, whole hole": 1.17}, {"member": "cell 6, site 94, O 94 (Ga2)", "note": "Its form leaves a lasting rearrangement of the film.", "r²SCAN, whole hole": 0.87, "r²SCAN, half a hole": 1.25, "LAK, whole hole": 0.92}], "agreement": {"margin": 0.1, "all methods": {"on_each_member's_sign": {"agree": 23, "disagree": 0}, "on_each_pair's_order": {"agree": 170, "disagree": 0, "too_close_to_tell": 83}}, "r²SCAN, half a hole against r²SCAN, whole hole": {"on_each_member's_sign": {"agree": 23, "disagree": 0}, "on_each_pair's_order": {"agree": 171, "disagree": 0, "too_close_to_tell": 82}, "mean_difference": 0.437, "mean_absolute_difference_as_percent_of_the_mean_size": 48.2, "mean_absolute_difference_in_changes_between_members_as_percent_of_their_mean_size": 24.7}, "LAK, whole hole against r²SCAN, whole hole": {"on_each_member's_sign": {"agree": 23, "disagree": 0}, "on_each_pair's_order": {"agree": 185, "disagree": 0, "too_close_to_tell": 68}, "mean_difference": 0.0457, "mean_absolute_difference_as_percent_of_the_mean_size": 5.1, "mean_absolute_difference_in_changes_between_members_as_percent_of_their_mean_size": 9.4}}}]}